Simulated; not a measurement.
{"formula": "CuInGeS4", "space_group": "I-4", "property": "elastic stiffness", "method": {"name": "r²SCAN, from the stresses under strains of about 1% with the atoms relaxed, at 0 K", "program": "dft", "known_error": "In our tests of r²SCAN on semiconductors and insulators without moments, the bulk modulus was typically 6% from the measured one (167 crystals), and the shear modulus 4%, mostly too high (57)."}, "notes": ["The constants are the independent ones, in Voigt's notation, with x along a and y in the plane of a and b.", "The first three moduli are a polycrystal's, as Hill's means of Reuss's and Voigt's bounds, and they give the sound speeds and the Debye temperature. The hydrostatic bulk modulus is a single crystal's, in the limit of zero pressure. The minimum conductivity is Cahill's estimate of what vibrations alone would carry in the same solid fully disordered, at high temperature, and isn't the crystal's.", "An elastically stable crystal can still have unstable vibrations.", "The remaining notes are on the crystal's structure and ground state.", "r²SCAN puts Cu's and Ag's filled d levels too high, so such a compound's gap is typically 0.6 to 1.1 eV too narrow, and can close."], "values": {"bulk_modulus_GPa": 43.8, "shear_modulus_GPa": 22.5, "young_modulus_GPa": 57.7, "poisson_ratio": 0.28, "elastically_stable": true, "elastic_constants_GPa": {"C11": 62.8, "C12": 25.9, "C13": 38.9, "C33": 64.4, "C44": 34.9, "C66": 26.3, "C16": -1.5}, "density_g_per_cm3": 4.02, "hydrostatic_bulk_modulus_GPa": 43.4, "bulk_modulus_bounds_GPa": [43.4, 44.2], "shear_modulus_bounds_GPa": [20.1, 25.0], "universal_anisotropy_index": 1.2, "bulk_over_shear_modulus": 1.94, "young_moduli_along_x_y_z_GPa": [39.1, 39.1, 30.3], "linear_compressibilities_along_x_y_z_per_TPa": [9.49, 9.49, 4.06], "longitudinal_sound_speed_km_per_s": 4.29, "transverse_sound_speed_km_per_s": 2.37, "mean_sound_speed_km_per_s": 2.64, "debye_temperature_K": 279, "minimum_lattice_thermal_conductivity_W_per_m_K": 0.63}, "measured": ["Measured on CuInGeS4 (tetragonal): density 4.09 g/cm³ (calculated from lattice parameters, X-ray).", "Measured on CuInGeS4 (tetragonal): density 4.0777 g/cm³ (calculated from lattice parameters, X-ray)."], "structure": {"cell": {"a": 5.573, "c": 10.092}, "sites": [["Cu", "2a", 0, 0, 0], ["In", "2b", 0, 0, 0.5], ["Ge", "2c", 0, 0.5, 0.25], ["S", "8g", 0.2264, 0.2444, 0.1342]], "relaxed_in": "r²SCAN", "starting_structure": "a calculated one from the Materials Project"}, "ground_state": {"method": "r²SCAN", "program": "dft", "energy_above_hull_meV_per_atom": 0, "magnetic_order": "none"}, "run_times": {"this_property": ["r²SCAN relaxation in a fixed cell for the elastic constants, 3 runs (7 atoms, 128 k-points): from 11 s (1 step) to 56 s (4 steps) on 4 vCPUs (AMD EPYC), summing to 98 s.", "r²SCAN relaxation in a fixed cell for the elastic constants, 2 runs (7 atoms, 128 k-points): 20 s (5 steps) and 22 s (4 steps) on 16 vCPUs (AMD EPYC).", "Together these used 18 vCPU-minutes."]}}